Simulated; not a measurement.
{"formula": "NbSe2", "space_group": "P-6m2", "property": "plasma frequency and Fermi velocity", "method": {"name": "r²SCAN+rVV10", "program": "The DFT code and BoltzTraP2 26.3.1", "known_error": "In our tests on 28 metals, its plasma frequencies missed the measured ones by 13% in the median and were mostly too high, most of all in the magnets Fe and FeSn, at 1.7 and 2.6 times the measured."}, "notes": ["BoltzTraP2 interpolated the bands from 2964 irreducible k-points. The sums over the Fermi surface are at 300 K, without spin–orbit coupling. The plasma frequency is Drude's, unscreened. All electrons are taken to have one mean free path λ, which isn't calculated. Correlations that make electrons heavier are left out.", "These are the figures of the magnetic order that is given, and can change much with that order.", "The remaining notes are on the crystal's structure and ground state.", "r²SCAN+rVV10 can give a metal moments that are too large, or that the real one lacks, and can choose the wrong order."], "caution": "The crystal's structure or ground state is in some doubt; see the notes after the results.", "values": {"plasma_frequency_eV": 1.42, "rms_fermi_velocity_1e5_m_per_s": 2.25, "resistivity_times_mean_free_path_1e-16_ohm_m2": 66.7, "lowest_plasma_frequency_eV": 0.93, "highest_plasma_frequency_eV": 1.61, "resistivity_times_mean_free_path_along_best_axis_1e-16_ohm_m2": 50.0, "resistivity_times_mean_free_path_along_worst_axis_1e-16_ohm_m2": 202, "spin_polarisation_of_current_percent": 31}, "measured": ["Measured on NbSe2 (P63/mmc): plasma energy 2.71 eV (in the basal plane, conductivity sum rule to 8).", "Measured on NbSe2 (P63/mmc): plasma energy 1.21 eV (along c, conductivity sum rule to 8)."], "structure": {"cell": {"a": 3.474, "c": 25.707}, "sites": [["Nb", "1a", 0, 0, 0], ["Nb", "1d", "1/3", "2/3", 0.5], ["Nb", "2g", 0, 0, 0.2487], ["Se", "2g", 0, 0, 0.4351], ["Se", "2h", "1/3", "2/3", 0.0648], ["Se", "2i", "2/3", "1/3", 0.184], ["Se", "2i", "2/3", "1/3", 0.3137]], "relaxed_in": "r²SCAN+rVV10", "starting_structure": "a measured one from the Crystallography Open Database"}, "ground_state": {"method": "r²SCAN+rVV10", "program": "dft", "energy_above_hull_meV_per_atom": 0, "magnetic_order": "ferromagnetic", "kind_of_order_is_decided_in_this_method": false}, "notes_on_the_results": {"notes": ["The plasma frequency is 1.61 eV in the ab plane and 0.93 along c, with a root mean square of 1.42.", "The resistivity times λ is 50.0 × 10⁻¹⁶ Ω m² in the ab plane and 202 along c, with a harmonic mean of 66.7.", "The mean plasma frequency is 1.15 eV for the majority spin and 0.83 eV for the minority spin, which add in squares. In these sums the two spins have 0.05 and 0.29 states per eV and atom, with root-mean-square velocities of 4.56 and 1.44 × 10⁵ m/s. With one relaxation time, the current's spin polarisation is 31%, in favour of the majority spin.", "The remaining notes are on the crystal's structure and ground state.", "The magnetic order is undecided, since the lowest states are too close to rank with confidence."]}, "run_times": {"this_property": ["r²SCAN+rVV10 single point with band energies, 16 runs (12 atoms, 392 k-points, spin-polarised): from 53 s (bands at 80 k-points) to 4.9 min (bands at 630 k-points) on 16 vCPUs, summing to 42 min.", "BoltzTraP2, band interpolation and Boltzmann transport, 6 runs (12 atoms, 10 bands): from 4 s (80 irreducible k-points) to 93 s (2,964 irreducible k-points) on 4 vCPUs, summing to 2.2 min.", "Together these used 11 vCPU-hours."]}}